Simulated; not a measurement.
{"formula": "K4MgF5", "space_group": "I4/m", "property": "band gap", "method": {"name": "HSE06, without phonons or spin–orbit coupling", "program": "dft", "known_error": "In our tests HSE06 left no gap in two magnets that are measured to have one of about 1 eV or more."}, "notes": ["The calculation keeps the crystal's symmetry, so it could miss a gap that needs orbitals or charges to order, or atoms to pair.", "The remaining notes are on the crystal's structure and ground state.", "Without a U, r²SCAN can turn an insulating oxide or halide with moments into a metal.", "r²SCAN can give a metal moments that are too large, or that the real one lacks, and can choose the wrong order."], "caution": "Some of these results are doubtful; see the notes after them.", "structure": {"cell": {"a": 9.965, "c": 3.974}, "sites": [["K", "8h", 0.2411, 0.414, 0], ["Mg", "2a", 0, 0, 0], ["F", "2b", 0, 0, 0.5], ["F", "8h", 0.0993, 0.1758, 0]], "relaxed_in": "r²SCAN", "starting_structure": "a calculated one from the Alexandria database"}, "values": {"band_gap_eV": 0.0}, "ground_state": {"method": "r²SCAN", "program": "dft", "energy_above_hull_meV_per_atom": 51, "band_gap_eV": 0.0, "magnetic_order": "ferromagnetic", "kind_of_order_is_decided_in_this_method": false}, "notes_on_the_results": {"notes": ["Neither spin has a gap at the Fermi level in HSE06.", "HSE06's run for the gap ends with other moments than the ground state's: the net moment per formula unit goes from 0.44 to 0.11 μB.", "The remaining notes are on the crystal's structure and ground state.", "The magnetic order is undecided, since no order with opposed spins was tried."]}, "run_times": {"this_property": ["HSE06 single point with band energies (10 atoms, 81 k-points, bands at 3 k-points, spin-polarised): 28 s on 16 vCPUs (Intel Xeon)."]}}